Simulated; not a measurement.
{"formula": "In2SiTe", "space_group": "I-42d", "property": "dielectric response", "method": {"name": "r²SCAN perturbation theory for the field, and r²SCAN+rVV10 finite displacements for the vibrations, at 0 K", "program": "dft", "known_error": "In our tests against measurements, in r²SCAN, electronic permittivities of main-group and closed-shell compounds were typically 4% too high (65 crystals), and static ones under 20 were 4% off (85, mostly measured at room temperature)."}, "notes": ["In our tests on crystals that have gaps under 1.5 eV and no Pb or Bi, the electronic permittivity was up to 40% off.", "The indices and the reflectance, at normal incidence, hold well below the gap and above the vibrations, and the polarisability is by Clausius and Mossotti's relation. A single permittivity is a mean over directions, and the single index and the reflectance follow from the mean electronic permittivity. The principal indices are listed lowest first, and the birefringence is their spread.", "Tensors have x along a and y in the plane of a and b, and a Born tensor is that of the atom at its site's listed position, with a row for each direction of the field.", "The listed frequencies are harmonic, at Γ and transverse, with each degenerate set given once. Stability away from Γ wasn't calculated.", "The static permittivity is for a cell that keeps its shape, so it leaves out any part from a piezoelectric strain.", "The values leave out spin–orbit coupling.", "The remaining notes are on the crystal's structure and ground state.", "Without spin–orbit coupling, a narrow gap in r²SCAN+rVV10 of a compound of Sb, Te, Hg or Tl can be too wide as well as too narrow.", "With spin–orbit coupling a gap in r²SCAN+rVV10 is usually too narrow, so it needn't be nearer the real one than the gap without."], "caution": "Some of these results are doubtful; see the notes after them.", "structure": {"cell": {"a": 6.312, "c": 12.643}, "sites": [["In", "8d", 0.2011, 0.25, 0.125], ["Si", "4a", 0, 0, 0], ["Te", "4b", 0, 0, 0.5]], "relaxed_in": "r²SCAN+rVV10", "starting_structure": "a calculated one from the Alexandria database"}, "values": {"static_permittivity": 15.0, "electronic_permittivity": 11.8, "ionic_permittivity": 3.17, "refractive_index": 3.44, "principal_refractive_indices": [3.433, 3.444, 3.444], "birefringence": 0.01, "reflectance_below_the_gap": 0.302, "electronic_polarisability_Å3_per_formula_unit": 23.5, "static_permittivity_tensor": [[15.2, 0, 0], [0, 15.2, 0], [0, 0, 14.5]], "electronic_permittivity_tensor": [[11.9, 0, 0], [0, 11.9, 0], [0, 0, 11.8]], "born_charges_e": [{"site": "In", "mean": 2.22, "tensor": [[2.4, 0, 0], [0, 2.2, -0.19], [0, -0.05, 2.08]]}, {"site": "Si", "mean": -1.56, "tensor": [[-1.58, -0.06, 0], [0.06, -1.58, 0], [0, 0, -1.52]]}, {"site": "Te", "mean": -2.89, "tensor": [[-3.02, 0.04, 0], [-0.04, -3.02, 0], [0, 0, -2.63]]}], "infrared_active_frequencies_cm-1": [42, 68, 77, 127, 128, 135, 303, 342, 361], "permittivity_that_each_adds": [0.0, 0.08, 0.03, 0.77, 0.73, 1.12, 0.18, 0.14, 0.11], "other_optical_frequencies_cm-1": [69, 125, 126, 130, 171, 343], "highest_polar_longitudinal_frequency_cm-1": 367}, "ground_state": {"method": "r²SCAN+rVV10", "program": "dft", "energy_above_hull_meV_per_atom": 81, "magnetic_order": "none"}, "notes_on_the_results": {"notes": ["The least direct gap is only 0.84 eV in r²SCAN+rVV10, whose gaps are usually too narrow, so the electronic permittivity and the figures that grow with it may be too large. In our tests r²SCAN's ε∞ was 7% above measurement in GaAs, but 29% in Cu₂O, whose band edge has d states.", "Of the 3.17 that the ions add to the mean permittivity, 1.12 comes from the vibration at 135 cm⁻¹ (kinetic energy 66% Te and 33% In), 0.77 from that at 127 cm⁻¹ (53% Te and 47% In) and 0.73 from that at 128 cm⁻¹ (70% Te and 27% In). The polar vibrations' mean frequency, weighted by what each adds and taken over inverse squares, is 138 cm⁻¹. That leaves out those under 77 cm⁻¹, which together add only 0.08.", "The lowest optical vibration's kinetic energy is 70% In and 28% Te, and the highest one's 83% Si and 17% In."]}, "run_times": {"this_property": ["r²SCAN+rVV10 finite-difference Γ-point phonons with their ground state (8 atoms, 5×5×5 k-mesh): 45 s on 16 vCPUs (AMD EPYC).", "r²SCAN DFPT permittivity and Born charges with their ground state (8 atoms, 5×5×5 k-mesh, 7×7×7 k-mesh for the density and further k-points of its own for the field's response): 91 s on 16 vCPUs (AMD EPYC).", "Together these used 36 vCPU-minutes."]}}